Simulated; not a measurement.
{"formula": "LiAmF4", "space_group": "I4_1/a", "property": "electric field gradients and quadrupole couplings", "method": {"name": "r²SCAN", "program": "dft", "known_error": "In our tests on 74 crystals, none a known magnet or with a U, 83 quadrupole couplings lay typically 10% from the measured ones, but small ones can be far off, and in four salts with nearly degenerate d orbitals Fe's Mössbauer splittings were mostly 1.6 to 3 times too large."}, "notes": ["The gradients are for atoms at rest. Vzz is the tensor's principal value of largest size. A coupling is the size of eQVzz/h, for the isotope's tabulated quadrupole moment Q (Stone, IAEA, INDC(NDS)-0833, 2021).", "Spin–orbit coupling is left out, which can move the gradients at and beside Am. In our tests it moved some heavy elements' by next to nothing, and Bi's in Bi₂Se₃ by over half.", "The gradients are those of the magnetic state, whose order, uneven filling of the orbitals or slight distortion can give a site a gradient or an asymmetry that the structure's symmetry forbids. Where it makes a site's atoms differ, the largest is given. An NQR line leaves out the hyperfine field of that order, which would split it.", "The remaining notes are on the crystal's structure and ground state.", "Nearly all the compounds of Am from which the hull is built are copies of like elements' compounds, so a missing competing phase is likelier than usual.", "A partly filled 5f shell has several states in r²SCAN, and a calculation can end in one that is up to 0.1 eV per atom above the lowest, with another gap and another ranking of the magnetic orders. In our tests against measurement, r²SCAN bound trivalent americium too weakly, by about 0.8 eV for each Am atom, and tetravalent by 0.4. So it can make americium divalent where it really isn't.", "The ground state's moments on americium are the spins alone, without the orbital moments that spin–orbit coupling brings. In trivalent americium, the usual kind, the orbital moment cancels the spin, so americium may really have no moment.", "r²SCAN puts the filled 5f levels of americium too high and the empty ones too low, so the real gap may be much wider than r²SCAN's, as it was by 1.5 to 2 eV in our tests of three dioxides.", "With spin–orbit coupling a gap in r²SCAN is usually too narrow, so it needn't be nearer the real one than the gap without.", "r²SCAN can choose the wrong magnetic order, or give one to a crystal that really has none."], "values": {"sites": {"Li": {"Vzz_1e21_V_per_m2": 0.07, "asymmetry": 0.0, "Vzz_axis": "along c", "isotope": "7Li", "quadrupole_coupling_size_MHz": 0.068, "highest_NQR_line_MHz": 0.034}, "Am": {"Vzz_1e21_V_per_m2": null}, "F": {"Vzz_1e21_V_per_m2": -3.16, "asymmetry": 0.16}}}, "structure": {"origin_choice": 2, "cell": {"a": 5.267, "c": 11.291}, "sites": [["Li", "4a", 0, 0.25, 0.125], ["Am", "4b", 0, 0.25, 0.625], ["F", "16f", 0.1622, 0.0191, 0.7916]], "relaxed_in": "r²SCAN", "starting_structure": "a guess, made by putting other elements into another crystal's structure, with its cell estimated from like compounds, by learned potentials and a fit to DFT's volumes"}, "ground_state": {"method": "r²SCAN", "program": "dft", "energy_above_hull_meV_per_atom": 19, "magnetic_order": "antiferromagnetic"}, "notes_on_the_results": {"notes": ["In 10²¹ V/m², Vzz comes out as −16.7 (asymmetry 0.00) at Am. That isn't given as a value, since the f shell may be partly filled, and this calculation can't be relied on for which of its orbitals are filled.", "The remaining notes are on the crystal's structure and ground state.", "The crystal's relaxation began in space group C2/c with 12 atoms in the primitive cell, and ended within 0.03 Å of the higher symmetry of space group I4_1/a."]}, "run_times": {"this_property": ["r²SCAN single point with electric field gradients (12 atoms, 245 k-points, spin-polarised): 60 s on 16 vCPUs (Intel Xeon)."]}}